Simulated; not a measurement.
{"formula": "NaTlAgCl3", "space_group": "P2_1/m", "property": "band gap", "method": {"name": "HSE06, without phonons or spin–orbit coupling, but for the values that name the coupling", "program": "dft", "known_error": "In our tests on 80 compounds of Cu or Ag, HSE06 missed the measured gap by 0.35 eV on average, and was usually too narrow."}, "notes": ["The change that spin–orbit coupling makes to the gap is from HSE06 made self-consistent with it.", "In our tests on five halides of Tl or Pb, HSE06's gap with the coupling was 0.4 to 1.0 eV narrower than the measured one.", "Coordinates of k are in the reciprocal axes of the conventional cell."], "values": {"band_gap_eV": 3.43, "gap_type": "direct", "valence_top_at": "zone-boundary point k = (0.5, 0, −0.5)", "conduction_bottom_at": "zone-boundary point k = (0.5, 0, −0.5)", "least_direct_gap_eV": 3.43, "band_gap_with_spin_orbit_eV": 3.38, "least_direct_gap_with_spin_orbit_eV": 3.38}, "structure": {"cell": {"a": 8.182, "b": 4.175, "c": 9.247, "beta": 103.58}, "sites": [["Na", "2e", 0.1609, 0.25, 0.1369], ["Tl", "2e", 0.7058, 0.25, 0.2333], ["Ag", "2e", 0.5808, 0.25, 0.5994], ["Cl", "2e", 0.0528, 0.25, 0.8358], ["Cl", "2e", 0.2541, 0.25, 0.4599], ["Cl", "2e", 0.6112, 0.25, 0.8792]], "relaxed_in": "r²SCAN+rVV10", "starting_structure": "a calculated one from the Alexandria database"}, "ground_state": {"method": "r²SCAN+rVV10", "program": "dft", "energy_above_hull_meV_per_atom": 50, "band_gap_eV": 2.72, "band_gap_with_spin_orbit_eV": 2.66, "magnetic_order": "none"}, "run_times": {"this_property": ["HSE06 single point with band energies, 2 runs (12 atoms): 12 s (12 k-points, bands at 2 k-points) and 25 s (36 k-points, bands at 3 k-points) on 16 vCPUs (Intel Xeon).", "HSE06+SOC single point with band energies (12 atoms, 12 k-points, bands at 2 k-points): 1.8 min on 16 vCPUs (Intel Xeon).", "Together these used 39 vCPU-minutes."]}}